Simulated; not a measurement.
{"formula": "Cs2TeF6", "space_group": "P6_3mc", "property": "electric field gradients and quadrupole couplings", "method": {"name": "r²SCAN", "program": "dft", "known_error": "In our tests on 74 crystals, 83 quadrupole couplings of various elements lay typically 10% from the measured ones, and within 25% four times in five, though small ones can be far off."}, "notes": ["The gradients are for atoms at rest. Vzz is the tensor's principal value of largest size. A coupling is the size of eQVzz/h, for the isotope's tabulated quadrupole moment Q (Stone, IAEA, INDC(NDS)-0833, 2021). A site's number counts its element's sites in the structure's order.", "Spin–orbit coupling is left out, which can move the gradients at and beside Te. In our tests it moved some heavy elements' by next to nothing, and Bi's in Bi₂Se₃ by over half.", "The remaining notes are on the crystal's structure and ground state.", "The gap of a halide in r²SCAN is typically 25 to 35% too narrow, by our tests.", "With spin–orbit coupling a gap in r²SCAN is usually too narrow, so it needn't be nearer the real one than the gap without."], "structure": {"cell": {"a": 6.884, "c": 9.363}, "sites": [["Cs", "2a", 0, 0, 0], ["Cs", "2b", "1/3", "2/3", 0.2479], ["Te", "2b", "1/3", "2/3", 0.8108], ["F", "6c", 0.1607, 0.8393, 0.7478], ["F", "6c", 0.4573, 0.5427, 0.9507]], "relaxed_in": "r²SCAN", "starting_structure": "a guess, made by putting other elements into another crystal's structure, and relaxing or resizing it with learned potentials"}, "values": {"sites": {"Cs1": {"Vzz_1e21_V_per_m2": -11.1, "asymmetry": 0.0, "Vzz_axis": "along c", "isotope": "133Cs", "quadrupole_coupling_size_MHz": 0.924, "highest_NQR_line_MHz": 0.198}, "Cs2": {"Vzz_1e21_V_per_m2": -2.08, "asymmetry": 0.0, "Vzz_axis": "along c", "isotope": "133Cs", "quadrupole_coupling_size_MHz": 0.172, "highest_NQR_line_MHz": 0.037}, "Te": {"Vzz_1e21_V_per_m2": -22.2, "asymmetry": 0.0}, "F1": {"Vzz_1e21_V_per_m2": 6.76, "asymmetry": 0.37}, "F2": {"Vzz_1e21_V_per_m2": 14.2, "asymmetry": 0.1}}}, "ground_state": {"method": "r²SCAN", "program": "dft", "energy_above_hull_meV_per_atom": 0, "magnetic_order": "none"}, "run_times": {"this_property": ["r²SCAN single point with electric field gradients (18 atoms, 144 k-points): 32 s on 4 vCPUs (Intel Xeon)."]}}